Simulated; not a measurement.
{"formula": "Li5TlO4", "space_group": "P4_2/nmc", "property": "point defect", "of": {"defect": "interstitial Tl"}, "method": {"name": "r²SCAN supercell at one k-point, searched from several starting structures in PBEsol, corrected for its size, and set against HSE06's band edges", "program": "VASP 6.6.1, with our DFT code for the band edges and the permittivity, and pydefect 0.10.1 for the correction"}, "notes": ["Charges from +3 to −1 were calculated, in a supercell of 160 atoms whose images lie 9.4 Å apart. There, at one mean-value k-point, away from Γ, VASP relaxed 15 defect structures with PBEsol, and then, with r²SCAN, the best at each charge that the defect held. A relaxation stops, often at its first step in the second functional, once it is predicted to gain under 4 meV more in the first or 8 meV in the second, and that gain is counted. One that runs out of steps may have up to 50 meV left. The size correction (after Kumagai and Oba) uses a static permittivity of 9.1 to 12.4 by axis.", "Each charge's spin was chosen at a k-point that splits degenerate levels, and in PBEsol unless another came close there, so a higher one may be the true one. Only its likeliest places were calculated, so a lower one may have been missed. Only the nearest neighbours are listed, so longer bonds may be left out.", "The remaining notes are on the crystal's structure and ground state.", "The gap in r²SCAN is typically 20 to 30% too narrow, by our tests."], "caution": "Some of these results are doubtful; see the notes after them.", "structure": {"origin_choice": 2, "cell": {"a": 13.197, "c": 4.707}, "sites": [["Li", "2a", 0.75, 0.25, 0.75], ["Li", "2b", 0.75, 0.25, 0.25], ["Li", "4d", 0.25, 0.25, 0.1543], ["Li", "8f", -0.0113, 0.0113, 0.25], ["Li", "8f", 0.1204, 0.8796, 0.25], ["Li", "16h", 0.11, 0.1413, 0.6849], ["Tl", "8g", 0.25, 0.5231, 0.7113], ["O", "8g", 0.25, 0.1338, 0.9117], ["O", "8g", 0.25, 0.6359, 0.0238], ["O", "16h", 0.0101, 0.1143, 0.9699]], "relaxed_in": "r²SCAN", "starting_structure": "a measured one from the Crystallography Open Database"}, "values": {"stable_charges": null, "transition_levels": null, "formation_energy_with_fermi_level_at_valence_band_top_eV": null, "formation_energy_with_fermi_level_in_mid_gap_eV": null}, "ground_state": {"method": "r²SCAN", "program": "our DFT code", "energy_above_hull_meV_per_atom": 0, "magnetic_order": "none"}, "notes_on_the_results": {"notes": ["The band edges are HSE06's, by our DFT code, 3.3 eV apart. Aligned by the mean electrostatic potential, HSE06's valence-band top lies 0.77 eV below r²SCAN's, and its conduction-band bottom 0.30 eV above r²SCAN's, whose gap is 2.24 eV with the supercell's settings. These values leave out spin–orbit coupling, which hardly changes the ground state's gap. Unless it is said below, a deep level stays put while those edges move, so its depth changes by that edge's shift.", "The defect's levels aren't settled, since at a charge of +3 a run didn't finish or didn't settle.", "The study goes on without counting those runs of the defect, so none of the numbers below is settled. As the Fermi level rises through the gap, the defect's charge goes from +3 to +2, then +1, then 0. (+3/+2) lies 1.72 eV above the valence-band top and 1.59 eV below the conduction-band bottom. (+2/+1) lies 1.87 eV above the valence-band top and 1.43 eV below the conduction-band bottom. (+1/0) lies 2.85 eV above the valence-band top and 0.46 eV below the conduction-band bottom.", "At a charge of +3, it has 4 O at 2.04 to 2.28 Å, and one Tl atom has moved 1.2 Å away from it. At a charge of +2, with one unpaired electron and 77% of the atoms' spin on three O and one Tl, it has 4 O at 2.21 to 2.45 Å and 2 Li at 2.49 to 2.63 Å, and one Tl atom has moved 1.1 Å away from it. At a charge of +1, it has 4 O at 2.34 to 2.67 Å, 4 Li at 2.48 to 2.85 Å and 1 Tl at 2.78 Å, and one Tl atom has moved 1.1 Å away from it. At a charge of 0, with one unpaired electron and 64% of the atoms' spin on one Tl and three O, it has 4 O at 2.35 to 2.59 Å, 4 Li at 2.50 to 2.77 Å and 1 Tl at 2.80 Å, and one O atom has moved 1.1 Å away from it.", "Formation energy, not settled: 2.57 eV with the Fermi level in mid-gap (−2.39 eV at the valence-band top and 4.05 eV at the conduction-band bottom), under the conditions of growth that favour the defect most, with a chemical potential, counted from the element at 0 K, of −0.32 eV for Tl, in equilibrium with solid Li₂O from the Materials Project and solid Tl₂O from the Materials Project. Under the conditions that favour it least, it costs 0.37 eV more. Where the energy is below zero, the defect would form until it had moved the Fermi level.", "At a charge of +2 the defect can capture a hole from the valence-band top, which frees 1.72 eV. Its luminescence isn't settled, since its levels aren't, so these numbers are only for information. The atoms then move, by 5.7 amu^½ Å in mass-weighted distance, and give 0.99 eV to phonons, so the emission peaks at 0.72 eV. Of that relaxation, 0.28 eV is the correction for the cell's size, mostly for the ions' polarisation beyond it. The motion and its forces are only those within the cell. By the forces that set off that motion, the phonons' mean energy is 52 meV, and so the Huang–Rhys factor is 19. That makes the band 0.53 eV wide at half its height in the cold, and 0.61 eV at 300 K. The two states' parabolas cross 0.13 eV up, which is the classical barrier to capture without light. Any error in HSE06's gap passes into these energies.", "At a charge of +3 at least one starting structure didn't settle, or rearranged the whole cell, and is left out."], "on_the_method": {"known_error": "This sort of defect wasn't checked systematically, but donors' levels deeper than 0.1 eV were 0.4 eV from measured ones on average, and anion vacancies' 0.6 eV; formation energies were 0.5 eV off for Schottky and Frenkel pairs, nearly all in halides, and a like calculation of neutral oxygen vacancies was 0.8 eV off."}}, "run_times": {"this_property": ["Our DFT code, HSE06 single point with band energies (80 atoms, 12 k-points, bands at 2 k-points): 6.7 min on 32 vCPUs (Intel Xeon).", "Our DFT code, r²SCAN single point with band energies (80 atoms, 32 k-points, bands at 4 k-points): 31 s on 16 vCPUs (Intel Xeon).", "Our DFT code, r²SCAN DFPT Γ-point phonons, permittivity and Born charges with their ground state (80 atoms, 16 k-points, further k-points of its own for the field's response): 6.9 min on 16 vCPUs (Intel Xeon).", "pydefect, finite-size charge corrections, 18 runs: 2 to 5 s each on 4 vCPUs (AMD EPYC), summing to 64 s.", "Its runs, timed or not, include those on the perfect crystal, and any on an element, but not those behind its hull of competing phases."]}}